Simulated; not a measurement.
{"defect": "interstitial C", "place": "0.6 Å into the amorphous SiO₂ from interface 2, the C face, (000-1), of 4H-SiC under SiO₂", "stack": "SiO₂ on the polar faces of 4H-SiC (model 3)", "series": ["interstitial C in a stack of SiO₂ on the polar faces of 4H-SiC (model 3), by its depth at interface 2, the C face, (000-1), of 4H-SiC under SiO₂"], "model": "The clean cell has 280 atoms and is 11.1 × 11.1 Å in the plane. It repeats 15 Å of 4H-SiC and 12 Å of amorphous SiO₂, with no vacuum. In the plane the 4H-SiC has r²SCAN's lattice constant (a = 3.078 Å). The film is one small, fully bonded network of about 2.2 g/cm³, which stands in for the glass. Interface 1 has 11 Si–O bonds to the film, with one C adatom on a hollow between three Si (the H3 site). Interface 2 has six C–Si and three C–O bonds to the film. The cell is one of 48 networks that were annealed by switching bonds under a model of springs, with eight H atoms on chosen sorts of site. The learned potential PET-MAD relaxed the lowest, and r²SCAN chose among eight for a low energy, a clean gap, a small field in the channel and a usual density. The cell was aged until 47 anneals and pushes with PET-MAD proposed nothing that r²SCAN put 0.01 eV lower. r²SCAN then relaxed its atoms and its period. A real interface has many local structures, and this is only one.", "method": "Plane-wave PAW DFT in our DFT code, with waves that fade out about a cutoff of 510 eV and end at 561, the one k-point (¼, ¼, ¼) and 0.01 eV of Gaussian smearing. The meta-GGA r²SCAN and the screened hybrid HSE06 each relaxed all the atoms, at a fixed lattice. The learned potential PET-MAD, which knows no charge, relaxed 68 starts near this site and proposed 20 forms. Rough neutral single points, and then the relaxed states' orbitals, suggested which charges could be stable with the Fermi level between about -1.6 and 4.7 eV on HSE06's scale below. No charge past ±4 was tried, nor past ±2 in a cell that differs from the clean one only by an O atom or an added H. r²SCAN relaxed the likeliest forms, and some that were built by rule, with the charge +2, +1, 0, −1, −2, −3 or −4. In each charge that it held, it also relaxed any new form among the lowest two that another learned potential found from those forms and 32 or more distortions. That search had two rounds, whose starts and forms are counted together, repeats included. The second had more and other distortions, and handed up to twice as many forms to r²SCAN. HSE06 relaxed the lowest of them and further starts, with the charge +2, +1, 0, −1 or −2. Each charge's lowest state was then solved again, in every functional, with a free spin and a search for lower electronic states. A charge counts only if it stays at the defect. Its periodic images are removed by this study's own solution of Komsa and Pasquarello's model, with a Gaussian charge and a fitted dipole between layers of calculated permittivity, lined up at the far atoms. As a check, HSE06 relaxed each state again in a cell of twice the area, without that search. A layer's band edges are calculated apart, in the same functional on a k-mesh, and lined up by the potential at its inner atoms. They are the bulk material's, and lack a thin layer's confinement, though a monolayer's are those of the lone sheet. A crystal's have r²SCAN's shift from spin–orbit coupling, which nothing else has, and a glass's lie in the tails of its bands. No energy has vibrations or temperature.", "known_errors": "Against 10 measured levels of dangling bonds at Si and SiC under SiO₂, HSE06 was 0.58 eV off on average (28% of the gap). That failed our check, as it did no better between like cases than predicting no change. On Si its +1/0 levels were on average 0.31 eV too low (28%), and its 0/−1 levels 0.13 eV too high (12%). On SiC those of a C adatom over a second-layer C, which may not be the measured centre, were 2.01 eV too high (62%). On the hollow site, which was tried afterwards, its +1/0 level was 0.43 eV too low (13%), and its 0/−1 level 0.92 eV too high (28%). Against 46 measured levels of main-group defects in bulk crystals, placed in the middle of such stacks' channels, HSE06 gave a value for 43, and was 0.13 eV off on average (7% of the gap). That missed our marks, but beat predicting no change between like cases. Against 24 measured levels of transition metals placed likewise, HSE06 was 0.18 eV off on average (13% of the gap). That passed our check. Against 9 measured levels in insulators, which are less surely assigned, HSE06 gave a value for 7, and was 0.54 eV off on average (8% of the insulator's calculated gap), mostly too low. That missed our marks, but beat predicting no change between like cases. Against 36 measured valence offsets at insulators, HSE06 was 0.73 eV off on average (36% of their size), mostly too low. That missed our marks, but beat predicting no change between like cases. HSE06's isotropic hyperfine couplings were a median of 22% from 9 measured ones. That missed our marks, but beat predicting no change between like cases. This stack's HSE06 barrier for holes from 4H-SiC into amorphous SiO₂, at its (0001) face, is 0.30 eV (11%) under the median of 4 laboratories' measurements, which span 1.1 eV. This stack's HSE06 barrier for electrons from the valence edge of 4H-SiC into amorphous SiO₂, at its (0001) face, is 1.05 eV (18%) under one laboratory's measurement. A 4×4 k-mesh moved r²SCAN's formation energies of seven defects by up to 0.03 eV (about 1%) in a stack on Si that is 12 Å wide, and a Si vacancy's by 0.18 eV (about 5%) in one of 11 Å. The search for forms had one round unless the method says two, and it can miss a lower one, above all in a glass. After one round, a harder search put some charge over 0.1 eV lower in r²SCAN in 18 of 70 random defects, by 0.55 eV on average (19% of those formation energies) and up to 1.3. After two, a third round did so in 8 of 50 others, by 0.47 eV on average (23% of those formation energies) and up to 1.0. A state with fewer than two unpaired electrons had our DFT code's light search for lower electronic states, and its standard one lowered none of 180 such states. In 139 defects, VASP's r²SCAN levels on the same structures differed by 0.02 eV on average (0.8% of the first layer's HSE06 gap).", "notes": ["In HSE06 these atoms have left their sites in the clean stack, by up to 1.7 Å: in charge +2, +1, 0, −1 and −2, O255. The energies and levels of such a charge include that rearrangement.", "In HSE06's charge −2 one of the stack's own H atoms has left its bond (C4–H185), which makes another defect. Its energy and levels include that reaction.", "In a cell of twice the area, charge −1 didn't stay at the defect or gave no result, so it may be bound only by the small cell.", "The defect may have further levels in its own layer's wider gap, since a charge whose orbital lies in the bands of 4H-SiC can't be kept on it here.", "At a level outside the gap of 4H-SiC, one of the two charges would in time give its carrier to those bands. It stays at the defect here, since this thin cell's gap is wider or its own atoms hold it."], "conventions": "Edges, levels and orbitals count from each functional's own valence edge of 4H-SiC, where that layer comes nearest to the defect. A formation energy has the Fermi level there, and exchanges atoms with graphite. A solid element has its r²SCAN structure, a dense k-mesh, and no spin unless it's Cr, Mn, Fe, Co or Ni. Atoms keep their numbers in the clean stack. The near atoms' places count from the defect's centre, with z across the layers. Each is at its periodic image nearest that, so a bond may cross the cell's edge. An IAO charge is an atom's charge in our DFT code's intrinsic atomic orbitals. A distortion includes any shift of whole layers against each other, which so small a cell can exaggerate.", "band_edges_eV": {"HSE06": {"4H-SiC": {"valence": 0.0, "conduction": 3.13}, "amorphous SiO₂": {"valence": -2.62, "conduction": 4.85}}, "HISS": {"4H-SiC": {"valence": 0.0, "conduction": 3.67}, "amorphous SiO₂": {"valence": -2.98, "conduction": 5.56}}, "TASK": {"4H-SiC": {"valence": 0.0, "conduction": 2.96}, "amorphous SiO₂": {"valence": -2.41, "conduction": 6.08}}, "r²SCAN": {"4H-SiC": {"valence": 0.0, "conduction": 2.6}, "amorphous SiO₂": {"valence": -2.2, "conduction": 4.17}}, "G₀W₀ from HSE06, in the bulk crystal, on HSE06's scale, with no like correction to the defect's levels": {"known_error": "G₀W₀'s edges aren't shown to be better than the hybrids'. It has no vertex terms or vibrations, its gap of Si is 1.41 eV, or 26% over the 1.12 measured at room temperature, and a start from r²SCAN made seven crystals' gaps 6 to 15% narrower.", "4H-SiC": {"valence": -0.68, "conduction": 3.01}}}, "lowest held charges as the Fermi level rises through the gap of 4H-SiC": {"HSE06": ["+2", "0"], "HISS": ["+2", "0", "−2"], "TASK": ["+2", "0"], "r²SCAN": ["+2", "0"]}, "charge_transition_levels": [{"charges": "+2/+1", "eV": {"HSE06": 0.97, "HISS": 1.2, "TASK": 0.89, "r²SCAN": 0.53}, "against 4H-SiC": {"in the gap": ["HSE06", "HISS", "TASK", "r²SCAN"]}, "in_HSE06": {"both_charges_can_be_the_lowest": false, "mass_weighted_distortion_angstrom_root_u": 5.3, "note": "The two charges differ in their bonds, so the distortion and any relaxation energy include that rebonding, which may have a barrier.", "from the edges of 4H-SiC, eV": {"over_valence": 0.97, "under_conduction": 2.16}, "from the edges of amorphous SiO₂, eV": {"over_valence": 3.59, "under_conduction": 3.88}, "at the fixed atoms of charge +2": {"vertical_level_eV": 2.76, "relaxation_energy_eV": 1.79}, "eV in a cell of twice the area": 1.0}}, {"charges": "+2/0", "eV": {"HSE06": 0.65, "HISS": 0.83, "TASK": 0.54, "r²SCAN": 0.3}, "against 4H-SiC": {"in the gap": ["HSE06", "HISS", "TASK", "r²SCAN"]}, "in_HSE06": {"both_charges_can_be_the_lowest": true, "mass_weighted_distortion_angstrom_root_u": 6.6, "note": "The two charges differ in their bonds, so the distortion and any relaxation energy include that rebonding, which may have a barrier.", "from the edges of 4H-SiC, eV": {"over_valence": 0.65, "under_conduction": 2.49}, "from the edges of amorphous SiO₂, eV": {"over_valence": 3.27, "under_conduction": 4.21}, "eV in a cell of twice the area": 0.65}}, {"charges": "+1/0", "eV": {"HSE06": 0.32, "HISS": 0.45, "TASK": 0.2, "r²SCAN": 0.06}, "against 4H-SiC": {"in the gap": ["HSE06", "HISS", "TASK", "r²SCAN"]}, "in_HSE06": {"both_charges_can_be_the_lowest": false, "from the edges of 4H-SiC, eV": {"over_valence": 0.32, "under_conduction": 2.82}, "from the edges of amorphous SiO₂, eV": {"over_valence": 2.94, "under_conduction": 4.53}, "at the fixed atoms of charge +1": {"vertical_level_eV": 1.37, "relaxation_energy_eV": 1.05}, "at the fixed atoms of charge 0": {"vertical_level_eV": -0.03}, "eV in a cell of twice the area": 0.31}}, {"charges": "0/−1", "eV": {"HSE06": 3.72, "TASK": 3.53, "r²SCAN": 3.09}, "against 4H-SiC": {"over the conduction edge": ["HSE06", "HISS", "TASK", "r²SCAN"]}, "in_HSE06": {"both_charges_can_be_the_lowest": false, "from the edges of 4H-SiC, eV": {"over_valence": 3.72, "under_conduction": -0.59}, "from the edges of amorphous SiO₂, eV": {"over_valence": 6.34, "under_conduction": 1.13}, "at the fixed atoms of charge −1": {"vertical_level_eV": 3.11, "relaxation_energy_eV": 0.61}}}, {"charges": "0/−2", "eV": {"HSE06": 3.27, "HISS": 3.65, "r²SCAN": 2.81}, "against 4H-SiC": {"over the conduction edge": ["HSE06", "TASK", "r²SCAN"], "in the gap": ["HISS"]}, "in_HSE06": {"both_charges_can_be_the_lowest": true, "mass_weighted_distortion_angstrom_root_u": 17.8, "note": "The two charges differ in their bonds, so the distortion and any relaxation energy include that rebonding, which may have a barrier.", "from the edges of 4H-SiC, eV": {"over_valence": 3.27, "under_conduction": -0.13}, "from the edges of amorphous SiO₂, eV": {"over_valence": 5.89, "under_conduction": 1.58}, "eV in a cell of twice the area": 3.28}}, {"charges": "−1/−2", "eV": {"HSE06": 2.81, "TASK": 2.74, "r²SCAN": 2.53}, "against 4H-SiC": {"in the gap": ["HSE06", "HISS", "TASK", "r²SCAN"]}, "in_HSE06": {"both_charges_can_be_the_lowest": false, "note": "The two charges differ in their bonds, so the distortion and any relaxation energy include that rebonding, which may have a barrier.", "from the edges of 4H-SiC, eV": {"over_valence": 2.81, "under_conduction": 0.32}, "from the edges of amorphous SiO₂, eV": {"over_valence": 5.43, "under_conduction": 2.04}, "at the fixed atoms of charge −2": {"vertical_level_eV": 1.37, "relaxation_energy_eV": 1.44}}}], "U = E(q+1) + E(q−1) − 2E(q), in eV, by q": {"+1": {"HSE06": -0.65, "HISS": -0.75, "TASK": -0.69, "r²SCAN": -0.46}, "0": {"HSE06": 3.4, "TASK": 3.33, "r²SCAN": 3.02}, "−1": {"TASK": -0.8}}, "charge_states": [{"charge": "+2", "formation_energy_eV": {"HSE06": 0.58, "HISS": 0.28, "r²SCAN": 1.25}, "in_HSE06": {"net_spin_moment_mu_B": 0, "atoms": [{"atom": "C281", "bonds_angstrom": {"O255": 1.135, "C11": 1.346}, "bond_angles_degrees": [173.1], "iao_charge": 0.53}, {"atom": "C11", "bonds_angstrom": {"C281": 1.346, "Si21": 1.965, "Si16": 1.982, "Si27": 1.993}, "bond_angles_degrees": [98.2, 107.5, 109.1, 109.5, 110.0, 122.0], "iao_charge": -0.77, "iao_charge_in_the_clean_stack": -0.57}, {"atom": "O255", "bonds_angstrom": {"C281": 1.135}, "iao_charge": -0.17, "iao_charge_in_the_clean_stack": -0.66}, {"atom": "Si197", "bonds_angstrom": {"O258": 1.639, "O235": 1.661, "C1": 1.792, "O251": 1.841}, "bond_angles_degrees": [84.1, 104.5, 108.0, 109.1, 125.3, 127.2], "iao_charge": 1.6, "iao_charge_in_the_clean_stack": 1.64}], "new_bonds_angstrom": {"C11–C281": 1.35, "Si197–O251": 1.84, "O255–C281": 1.13}, "broken_bonds_angstrom": {"C11–O255": 2.48, "Si197–O255": 3.24}, "largest_move_of_a_host_atom_angstrom": {"within 5 Å": 1.52, "beyond": 0.23}, "localised_orbitals": [{"eV": 2.41, "spin": "both", "filling": 0.0, "share_on_the_near_atoms": 0.64, "largest_shares": {"C281": 0.21, "O255": 0.12, "C11": 0.06, "Si27": 0.06}}, {"eV": 2.64, "spin": "both", "filling": 0.0, "share_on_the_near_atoms": 0.69, "largest_shares": {"C281": 0.26, "O255": 0.15, "C11": 0.06, "Si16": 0.06}}], "included_correction_for_periodic_images_eV": 0.53, "near_atoms_angstrom": {"C281": [0.34, -0.05, -0.02], "O255": [0.3, -1.07], "C11": [0.17, -0.36, 1.28], "O235": [-1.38, 2.11, -0.13], "Si16": [-1.17, 0.86, 2.09], "O258": [-2.13, -0.05, -1.54], "Si197": [-2.52, -0.28], "Si27": [2.0, 0.11, 1.92], "Si21": [-0.27, -2.19, 1.87], "C2": [2.48, 1.24], "H184": [2.37, 1.79, 0.17], "O226": [2.04, -1.87, -1.09], "C1": [-2.81, 0.35, 1.4], "C5": [2.31, 1.82, 1.27], "H185": [-2.03, -2.6, 0.23], "C4": [-1.98, -2.6, 1.32], "Si196": [1.26, -3.29, -0.79], "O251": [-4.15, 1.04, -1.13]}}, "change of HSE06's formation energy in a cell of twice the area, eV": -0.07}, {"charge": "+1", "formation_energy_eV": {"HSE06": 1.55, "HISS": 1.48, "r²SCAN": 1.77}, "in_HSE06": {"net_spin_moment_mu_B": 1, "atoms": [{"atom": "C281", "bonds_angstrom": {"O255": 1.181, "C11": 1.436, "Si197": 2.054}, "bond_angles_degrees": [107.3, 109.9, 140.1], "iao_charge": 0.23}, {"atom": "O255", "bonds_angstrom": {"C281": 1.181}, "iao_charge": -0.23, "iao_charge_in_the_clean_stack": -0.66}, {"atom": "C11", "bonds_angstrom": {"C281": 1.436, "Si27": 1.913, "Si21": 1.931, "Si16": 1.942}, "bond_angles_degrees": [100.9, 107.7, 110.1, 111.1, 111.2, 115.4], "iao_charge": -0.78, "iao_charge_in_the_clean_stack": -0.57}, {"atom": "Si197", "bonds_angstrom": {"O258": 1.592, "O235": 1.657, "C1": 1.831, "C281": 2.054}, "bond_angles_degrees": [85.5, 97.6, 104.9, 106.0, 120.9, 129.2], "iao_charge": 1.51, "iao_charge_in_the_clean_stack": 1.64}], "new_bonds_angstrom": {"C11–C281": 1.44, "Si197–C281": 2.05, "O255–C281": 1.18}, "broken_bonds_angstrom": {"C11–O255": 2.46, "Si197–O255": 2.7}, "largest_move_of_a_host_atom_angstrom": {"within 5 Å": 1.46, "beyond": 0.14}, "hirshfeld_spins": {"O255": 0.31, "C281": 0.2, "Si197": 0.13, "C11": 0.1}, "hyperfine_couplings_MHz": [{"atom": "O255", "isotope": "O-17", "isotropic": -29.3, "principal_values": [-146.2, 26.7, 31.6]}, {"atom": "Si197", "isotope": "Si-29", "isotropic": -79.6, "principal_values": [-122.4, -58.4, -58.0]}, {"atom": "C11", "isotope": "C-13", "isotropic": 52.6, "principal_values": [36.7, 38.8, 82.2]}, {"atom": "C281", "isotope": "C-13", "isotropic": 8.6, "principal_values": [-18.8, -10.8, 55.4]}], "localised_orbitals": [{"eV": 0.88, "spin": "down", "filling": 0.0, "share_on_the_near_atoms": 0.9, "largest_shares": {"O255": 0.27, "C281": 0.21, "Si197": 0.13, "C11": 0.1}}, {"eV": 2.97, "spin": "up", "filling": 0.0, "share_on_the_near_atoms": 0.73, "largest_shares": {"C281": 0.29, "O255": 0.15, "C11": 0.06, "Si21": 0.05}}, {"eV": 3.13, "spin": "down", "filling": 0.0, "share_on_the_near_atoms": 0.65, "largest_shares": {"C281": 0.24, "O255": 0.14, "C11": 0.05, "Si21": 0.04}}], "included_correction_for_periodic_images_eV": 0.12, "near_atoms_angstrom": {"C281": [0.02, -0.05, -0.02], "O255": [0.66, 0.17, -0.99], "C11": [0.2, -0.34, 1.37], "Si197": [-1.88, 0.71, -0.24], "O235": [-1.17, 2.19, -0.07], "Si16": [-1.1, 0.85, 2.18], "O258": [-2.18, 0.11, -1.69], "Si27": [1.98, 0.1, 1.91], "Si21": [-0.25, -2.14, 1.9], "C2": [-0.78, 2.5, 1.33], "H184": [2.35, 1.8, 0.2], "O226": [2.04, -1.93, -1.1], "C1": [-2.71, 0.36, 1.35], "C5": [2.32, 1.83, 1.29], "H185": [-1.99, -2.61, 0.24], "C4": [-1.95, -2.6, 1.34], "Si196": [1.22, -3.29, -0.76]}}, "change of HSE06's formation energy in a cell of twice the area, eV": -0.04, "higher_forms_without_the_electronic_search": {"r²SCAN": [{"eV_higher": 0.49, "net_spin_moment_mu_B": 1, "new_bonds_angstrom": {"C11–C281": 1.37, "O255–C281": 1.25}, "broken_bonds_angstrom": {"C11–O255": 2.41}}, {"eV_higher": 1.11, "net_spin_moment_mu_B": 1, "new_bonds_angstrom": {"Si197–O251": 1.94, "O255–C281": 1.13}, "broken_bonds_angstrom": {"C11–O255": 3.59, "Si197–O255": 3.61}}, {"eV_higher": 1.76, "net_spin_moment_mu_B": 1, "new_bonds_angstrom": {"Si196–C281": 2.0, "Si212–C281": 2.0, "O236–C281": 1.19}, "broken_bonds_angstrom": {"Si196–O236": 2.91, "Si212–O236": 2.81}}, {"eV_higher": 3.2, "net_spin_moment_mu_B": 1, "new_bonds_angstrom": {"Si197–C281": 1.91, "O255–C281": 1.2}, "broken_bonds_angstrom": {"Si197–O255": 2.78}}]}}, {"charge": "0", "formation_energy_eV": {"HSE06": 1.87, "HISS": 1.93, "r²SCAN": 1.84}, "in_HSE06": {"net_spin_moment_mu_B": 0, "atoms": [{"atom": "C281", "bonds_angstrom": {"O255": 1.218, "C11": 1.48, "Si197": 1.879}, "bond_angles_degrees": [111.7, 120.0, 124.7], "iao_charge": 0.1}, {"atom": "C11", "bonds_angstrom": {"C281": 1.48, "Si27": 1.865, "Si21": 1.88, "Si16": 1.917}, "bond_angles_degrees": [96.6, 108.5, 109.5, 112.1, 112.7, 116.3], "iao_charge": -0.83, "iao_charge_in_the_clean_stack": -0.57}, {"atom": "O255", "bonds_angstrom": {"C281": 1.218}, "iao_charge": -0.42, "iao_charge_in_the_clean_stack": -0.66}, {"atom": "Si197", "bonds_angstrom": {"O258": 1.606, "O235": 1.681, "C281": 1.879, "C1": 1.888}, "bond_angles_degrees": [92.7, 102.3, 105.6, 106.4, 119.9, 124.6], "iao_charge": 1.45, "iao_charge_in_the_clean_stack": 1.64}], "new_bonds_angstrom": {"C11–C281": 1.48, "Si197–C281": 1.88, "O255–C281": 1.22}, "broken_bonds_angstrom": {"C11–O255": 2.39, "Si197–O255": 2.7}, "largest_move_of_a_host_atom_angstrom": {"within 5 Å": 1.53, "beyond": 0.15}, "included_correction_for_periodic_images_eV": 0.0, "near_atoms_angstrom": {"C281": [0.0, 0.0, 0.0], "O255": [0.88, 0.24, -0.8], "C11": [0.22, -0.36, 1.42], "Si197": [-1.73, 0.68, -0.28], "Si16": [-1.08, 0.83, 2.16], "O235": [-1.22, 2.27, -0.08], "Si27": [1.96, 0.09, 1.91], "O258": [-2.17, 0.16, -1.73], "Si21": [-0.23, -2.12, 1.91], "C2": [-0.78, 2.5, 1.32], "H184": [2.34, 1.77, 0.22], "C1": [-2.69, 0.36, 1.32], "O226": [2.04, -1.97, -1.13], "C5": [2.33, 1.83, 1.32], "H185": [-1.97, -2.61, 0.25], "C4": [-1.94, -2.6, 1.35], "Si196": [1.22, -3.3, -0.76]}}, "change of HSE06's formation energy in a cell of twice the area, eV": -0.05, "higher_forms_without_the_electronic_search": {"r²SCAN": [{"eV_higher": 0.52, "net_spin_moment_mu_B": 0, "new_bonds_angstrom": {"C11–Si197": 2.02, "O255–C281": 1.13}, "broken_bonds_angstrom": {"C11–O255": 4.45, "Si197–O255": 3.76}}, {"eV_higher": 1.74, "net_spin_moment_mu_B": 0, "new_bonds_angstrom": {"Si196–C281": 1.95, "Si212–C281": 1.96, "O236–C281": 1.21}, "broken_bonds_angstrom": {"Si196–O236": 2.89, "Si212–O236": 2.79}}, {"eV_higher": 2.66, "net_spin_moment_mu_B": 0, "new_bonds_angstrom": {"Si197–C281": 1.92, "Si200–C281": 1.87, "O258–C281": 1.22}, "broken_bonds_angstrom": {"Si197–O258": 2.71, "Si200–O258": 2.75}}]}}, {"charge": "−1", "formation_energy_eV": {"HSE06": 5.59, "HISS": 6.09, "r²SCAN": 4.93}, "in_HSE06": {"net_spin_moment_mu_B": 1, "atoms": [{"atom": "C281", "bonds_angstrom": {"O255": 1.273, "C11": 1.501, "Si197": 1.832}, "bond_angles_degrees": [110.8, 119.7, 120.0], "iao_charge": -0.14}, {"atom": "C11", "bonds_angstrom": {"C281": 1.501, "Si27": 1.836, "Si21": 1.844, "Si16": 1.869}, "bond_angles_degrees": [97.5, 107.8, 110.9, 112.0, 113.0, 114.4], "iao_charge": -0.83, "iao_charge_in_the_clean_stack": -0.57}, {"atom": "O255", "bonds_angstrom": {"C281": 1.273}, "iao_charge": -0.58, "iao_charge_in_the_clean_stack": -0.66}, {"atom": "Si197", "bonds_angstrom": {"O258": 1.617, "O235": 1.696, "C281": 1.832, "C1": 1.926}, "bond_angles_degrees": [99.9, 100.9, 106.8, 109.3, 115.3, 122.1], "iao_charge": 1.42, "iao_charge_in_the_clean_stack": 1.64}], "new_bonds_angstrom": {"C11–C281": 1.5, "Si197–C281": 1.83, "O255–C281": 1.27}, "broken_bonds_angstrom": {"C11–O255": 2.4, "Si197–O255": 2.7}, "largest_move_of_a_host_atom_angstrom": {"within 5 Å": 1.59, "beyond": 0.16}, "hirshfeld_spins": {"C281": 0.25, "O255": 0.22, "Si197": 0.07, "Si16": 0.05}, "hyperfine_couplings_MHz": [{"atom": "O255", "isotope": "O-17", "isotropic": -23.2, "principal_values": [-101.7, 14.9, 17.1]}, {"atom": "C281", "isotope": "C-13", "isotropic": 38.7, "principal_values": [9.6, 12.3, 94.2]}, {"atom": "Si21", "isotope": "Si-29", "isotropic": -57.9, "principal_values": [-64.0, -55.5, -54.2]}, {"atom": "C11", "isotope": "C-13", "isotropic": -13.6, "principal_values": [-15.3, -14.3, -11.3]}], "localised_orbitals": [{"eV": 0.98, "spin": "up", "filling": 1.0, "share_on_the_near_atoms": 0.89, "largest_shares": {"O255": 0.45, "C281": 0.13, "C11": 0.11, "Si197": 0.07}}, {"eV": 1.14, "spin": "down", "filling": 1.0, "share_on_the_near_atoms": 0.9, "largest_shares": {"O255": 0.46, "C281": 0.13, "C11": 0.11, "Si197": 0.08}}, {"eV": 3.5, "spin": "up", "filling": 1.0, "share_on_the_near_atoms": 0.77, "largest_shares": {"C281": 0.28, "O255": 0.18, "C11": 0.05, "Si197": 0.05}}], "included_correction_for_periodic_images_eV": 0.12, "near_atoms_angstrom": {"C281": [0.03, -0.09, 0.01], "O255": [0.26, -0.7], "C11": [0.23, -0.39, 1.47], "Si197": [-1.62, 0.67, -0.28], "Si16": [-1.03, 0.82, 2.14], "O235": [-1.22, 2.31, -0.09], "Si27": [1.94, 0.1, 1.91], "O258": [-2.14, 0.25, -1.75], "Si21": [-0.21, -2.12, 1.92], "C2": [-0.76, 2.49, 1.3], "H184": [2.32, 1.75, 0.24], "C1": [-2.66, 0.36, 1.31], "O226": [2.05, -2.0, -1.16], "H185": [-1.93, -2.59, 0.27], "C5": [2.35, 1.83, 1.33], "C4": [-1.92, -2.61, 1.37], "Si196": [1.2, -3.29, -0.75]}}, "higher_forms_without_the_electronic_search": {"r²SCAN": [{"eV_higher": 0.37, "net_spin_moment_mu_B": 1, "new_bonds_angstrom": {"C11–Si197": 1.96, "Si197–C281": 1.95, "O255–C281": 1.18}, "broken_bonds_angstrom": {"C1–Si197": 2.71, "C11–O255": 4.14, "Si197–O255": 2.84}}, {"eV_higher": 0.48, "net_spin_moment_mu_B": 1, "new_bonds_angstrom": {"C4–C281": 1.58, "H185–C281": 1.09, "Si196–C281": 2.04, "O255–C281": 1.46}, "broken_bonds_angstrom": {"C4–H185": 2.23, "C11–O255": 2.5}}, {"eV_higher": 0.58, "net_spin_moment_mu_B": 1, "new_bonds_angstrom": {"C11–Si197": 2.02, "Si197–C281": 1.94, "O255–C281": 1.18}, "broken_bonds_angstrom": {"C1–Si197": 2.5, "C11–O255": 3.53, "Si197–O255": 2.88}}, {"eV_higher": 1.07, "net_spin_moment_mu_B": 1, "new_bonds_angstrom": {"Si197–C281": 1.88, "O255–C281": 1.19}, "broken_bonds_angstrom": {"C11–O255": 3.37, "Si197–O255": 2.72}}, {"eV_higher": 1.65, "net_spin_moment_mu_B": 1, "new_bonds_angstrom": {"Si196–C281": 1.87, "Si212–C281": 1.89, "O236–C281": 1.28}, "broken_bonds_angstrom": {"Si196–O236": 2.86, "Si212–O236": 2.79}}, {"eV_higher": 2.3, "net_spin_moment_mu_B": 1, "new_bonds_angstrom": {"Si197–C281": 1.82, "Si200–C281": 1.79, "O258–C281": 1.29}, "broken_bonds_angstrom": {"Si197–O258": 2.69, "Si200–O258": 2.74}}, {"eV_higher": 3.77, "net_spin_moment_mu_B": 1, "new_bonds_angstrom": {"Si197–C281": 1.79, "O255–C281": 1.37}, "broken_bonds_angstrom": {"Si197–O255": 2.68}}]}}, {"charge": "−2", "formation_energy_eV": {"HSE06": 8.4, "HISS": 9.23, "r²SCAN": 7.45}, "in_HSE06": {"net_spin_moment_mu_B": 0, "atoms": [{"atom": "C281", "bonds_angstrom": {"H185": 1.094, "O255": 1.406, "C4": 1.576, "Si196": 2.044}, "bond_angles_degrees": [101.5, 104.8, 106.2, 108.8, 113.2, 120.7], "iao_charge": -0.2}, {"atom": "C4", "bonds_angstrom": {"C281": 1.576, "Si21": 1.865, "Si18": 1.873, "Si30": 1.887}, "bond_angles_degrees": [92.8, 106.5, 107.7, 112.2, 116.1, 120.3], "iao_charge": -0.81, "iao_charge_in_the_clean_stack": -1.0}, {"atom": "H185", "bonds_angstrom": {"C281": 1.094}, "iao_charge": 0.17, "iao_charge_in_the_clean_stack": 0.21}, {"atom": "C11", "bonds_angstrom": {"Si16": 1.803, "Si27": 1.818, "Si21": 1.821}, "bond_angles_degrees": [108.5, 110.5, 110.9], "iao_charge": -1.14, "iao_charge_in_the_clean_stack": -0.57}, {"atom": "O255", "bonds_angstrom": {"C281": 1.406, "Si197": 1.658}, "bond_angles_degrees": [135.8], "iao_charge": -0.64, "iao_charge_in_the_clean_stack": -0.66}], "new_bonds_angstrom": {"C4–C281": 1.58, "H185–C281": 1.09, "Si196–C281": 2.04, "O255–C281": 1.41}, "broken_bonds_angstrom": {"C4–H185": 2.19, "C11–O255": 2.88}, "largest_move_of_a_host_atom_angstrom": {"within 5 Å": 1.73, "beyond": 0.55}, "localised_orbitals": [{"eV": 1.37, "spin": "both", "filling": 1.0, "share_on_the_near_atoms": 0.69, "largest_shares": {"C8": 0.16, "C281": 0.12, "C11": 0.12, "O255": 0.06}}, {"eV": 1.7, "spin": "both", "filling": 1.0, "share_on_the_near_atoms": 0.7, "largest_shares": {"C11": 0.32, "O255": 0.12, "C281": 0.06, "C8": 0.05}}], "included_correction_for_periodic_images_eV": 0.47, "near_atoms_angstrom": {"C11": [0.13, -0.37, 1.44], "Si197": [-1.63, 0.31, -0.2], "O235": [-0.89, 1.88, -0.03], "O255": [-1.52, -1.25, -0.75], "Si16": [-1.04, 0.78, 2.17], "Si27": [1.84, 0.08, 1.88], "O226": [1.72, -1.81, -1.0], "C2": [-0.71, 2.41, 1.32], "C281": [-1.31, -2.51, -0.17], "Si21": [-0.18, -2.07, 2.02], "H184": [2.29, 1.79, 0.24], "O258": [-2.38, 0.72, -1.62], "C1": [-2.69, 0.33, 1.37], "Si196": [0.61, -3.04, -0.64], "C5": [2.32, 1.82, 1.33], "C4": [-1.83, -2.61, 1.32], "H185": [-1.88, -3.21, -0.78], "Si30": [-3.11, -1.38, 1.96], "Si18": [-2.32, -4.31, 1.91]}}, "change of HSE06's formation energy in a cell of twice the area, eV": -0.02, "higher_forms_without_the_electronic_search": {"r²SCAN": [{"eV_higher": 0.44, "net_spin_moment_mu_B": 0, "new_bonds_angstrom": {"C4–C281": 1.57, "C11–Si197": 2.16, "H185–C281": 1.09, "Si196–O255": 1.63, "Si197–C281": 1.99, "O255–C281": 1.38}, "broken_bonds_angstrom": {"C4–H185": 2.21, "C11–O255": 2.83, "Si197–O255": 2.6}}, {"eV_higher": 3.18, "net_spin_moment_mu_B": 0, "new_bonds_angstrom": {"Si197–C281": 1.83, "Si200–C281": 1.8, "O258–C281": 1.28}, "broken_bonds_angstrom": {"Si197–O258": 2.69, "Si200–O258": 2.73}}]}}], "to_add_to_HSE06's_formation_energies_eV": {"with C from 4H-SiC that is in equilibrium with the element Si": 0.55}, "charges_tried_and_not_held": {"r²SCAN": {"−3": "an electron lay in the stack's own empty states, wholly or in part", "−4": "an electron lay in the stack's own empty states, wholly or in part"}}, "agreement_of_the_functionals": {"formation_energies_of_one_sign": "5 of 5"}, "run_times": ["r²SCAN relaxation in our DFT code, 40 runs (280 to 281 atoms): 40 to 1,461 s each on 16 vCPUs (AMD EPYC, AMD EPYC 9755, Intel Xeon, Intel Xeon 6975P-C).", "search of the defect's forms with the learned potential PET-MAD, 2 runs (281 atoms): 488 to 701 s each on 16 vCPUs (AMD EPYC, Intel Xeon).", "r²SCAN single point with a search for lower states in our DFT code, 6 runs (280 to 281 atoms): 90 to 441 s each on 16 vCPUs (AMD EPYC, Intel Xeon 6975P-C).", "r²SCAN rough single points on the proposed forms in our DFT code, 6 runs (281 atoms): 36 to 147 s each on 16 vCPUs (AMD EPYC, Intel Xeon, Intel Xeon 6975P-C).", "relaxations with a learned potential, and not DFT, 9 runs (281 atoms): 9 to 22 s each on one shared H100.", "HSE06 relaxation in our DFT code (280 atoms): 263 s on 16 vCPUs (AMD EPYC).", "HSE06 single point with a search for lower states in our DFT code (280 atoms): 31 s on one H200.", "HSE06 relaxation in our DFT code, 10 runs (281 to 561 atoms): 14 to 113 s each on one H100.", "HSE06 single point with a search for lower states in our DFT code, 10 runs (281 atoms): 502 to 1,490 s each on 32 vCPUs (AMD EPYC, Intel Xeon).", "HISS single point with a search for lower states in our DFT code, 5 runs (281 atoms): 518 to 1,803 s each on 32 vCPUs (AMD EPYC, Intel Xeon).", "HISS single point with a search for lower states in our DFT code (280 atoms): 70 s on one H200.", "TASK single point with a search for lower states in our DFT code, 6 runs (280 to 281 atoms): 89 to 556 s each on 16 vCPUs (AMD EPYC, Intel Xeon).", "HSE06 relaxation in our DFT code (560 atoms): 70 s on one H200."]}